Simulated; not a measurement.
{"title": "On ZnF₂(110), one Zn atom takes 2 C₂H₅ in exchange for the surface's halide", "sort": "ligand exchange", "process": "A model of a step in thermal atomic layer etching. Materials and reagents are varied systematically, so this pair needn't be a known or workable etch.", "surface": "ZnF₂(110). The reacting atom is one of the top Zn atoms, chosen for its low coordination. It starts with 5 F as neighbours, of which no F is terminal.", "notation": "Each energy is that of its equation's right side less the left, so it's negative where energy is released. What isn't in square brackets is a gas.", "series": [{"series": "On fluorides and fluorinated surfaces, a metal atom takes 2 C₂H₅ in exchange for the surface's halide", "what_changes": "the surface", "here": "ZnF₂(110)"}, {"series": "On the (110) face of a rutile difluoride, a metal atom takes 2 C₂H₅ in exchange for the surface's halide", "what_changes": "the compound", "here": "ZnF₂"}, {"series": "On ZnF₂(110), one Zn atom takes 2 of an anionic ligand in exchange for the surface's halide", "what_changes": "the ligand", "here": "C₂H₅"}, {"series": "On ZnF₂(110), one Zn atom takes one C₂H₅ after another", "what_changes": "their number", "here": 2}, {"series": "On fluorides and fluorinated surfaces, a metal atom takes as many C₂H₅ as its valence", "what_changes": "the surface", "here": "ZnF₂(110)"}], "method": {"slab": "The slab was cut from the crystal, at r²SCAN+rVV10's lattice, as a stoichiometric and nonpolar one whose ending the learned potential PET-MAD chose. Both its sides were relaxed in r²SCAN+rVV10 before its lowest atoms were held. For this record DFT relaxed all but the 40 held atoms of the slab's 144 (Zn₄₈F₉₆), in a periodic cell of 13.24 by 14.13 Å at 62° (1.65 nm²) that is 30 Å high.", "dft": "Plane-wave PAW DFT in our DFT code, with a cutoff of 570 eV (around which the plane waves fade out), the Γ point alone, Gaussian smearing of 0.02 eV and a dipole correction. Each gas is one molecule in a box, at the same cutoff. Structures were converged on r²SCAN+rVV10's own forces, to 0.03 eV/Å unless a doubt says otherwise, by our optimiser, in which a learned potential only chooses the next point. Each energy is then a single point with a search for lower electronic states, magnetic ones included. The values in HSE06-D3(BJ), rev-vdW-DF2, RPBE and ωB97M-V are such single points on r²SCAN+rVV10's structures, and not those methods' own minima or saddles. RPBE has no dispersion term, so can put a state that dispersion binds, as it does a large adsorbed molecule, far too high.", "search": "Each changed surface was searched with the potential PET-MAD-S 1.6, learned from r²SCAN without spin, with D3(BJ) added, in 144 to 624 relaxations from random starts, short hot dynamics, ligands placed anew and hops of anions. Only forms in which every ligand is whole and bonded to the reacting atom, and no other metal atom has moved by over 1.6 Å, were counted. Those counts include a deeper search, from new starts and with more moves of anions, for the surface with 2 C₂H₅ on its Zn atom and 2 F fewer and the surface without its Zn atom and 2 F. For the surface with 2 C₂H₅ on its Zn atom and 2 F fewer, DFT also relaxed a form that was found from another start. The vacancy was also searched without the limit on moves. More starts were then made from these states' forms and their relatives' (with other ligands, or more or fewer, on this slab or a like one), and most were first relaxed and ranked with a second learned potential. Such a start led DFT to the given form of [the surface with 2 C₂H₅ on its Zn atom and 2 F fewer]. This record's counts and times leave out that ranking, and the starts that weren't kept. Molecules' shapes and spins were searched with the learned potential OrbMol-v2. DFT relaxed the lowest one or few of each, and its own lowest is given. A lower form may exist.", "crystal": "The bulk crystal is ZnF₂ in the space group P4_2/mnm, relaxed in r²SCAN+rVV10, with a 5×5×7 mesh of k-points."}, "known_errors": ["This sort missed our check against the temperatures at which chlorosilanes and TiCl₄ begin to etch fluoride powders, which tests only an order. Over 17 cases, the energy of an atom's whole removal from one flat face in r²SCAN+rVV10 put 28 of 38 like pairs (74%) in the measured order, where the mark was 75% and chance gives 50%. Those cases rest on seven slabs, and no other ligand or sort of surface was tested.", "A search with twice the effort and another seed led DFT to a form of one of the changed surfaces over 0.1 eV lower in 11 of 46 repeated cases (by up to 1.33 eV). Those repeats were made without any deeper search. On halides, slabs with 1.5 to 2.1 times the atoms changed 12 cases' energies by 0.076 eV on average (2.1% of their mean size), and by at most 0.22. VASP, on the same structures and where it found the same total moments, changed 26 cases' energies by 0.035 eV on average (1.3% of their mean size), and by at most 0.18. A finer k-mesh changed 24 cases' energies by 0.007 eV on average (0.2% of their mean size), and by at most 0.08.", "With two or more ligands on the atom, one search alone can miss a far lower form. ", "Molecules and crystals passed our check of the changes between like cases, against measured or tabulated enthalpies, which include the vibrations that these energies lack. r²SCAN+rVV10's mean errors, with their shares of the enthalpies' mean size, were 0.17 eV (5%) for 19 sublimations of halides, 0.10 eV (9%) for 13 gaseous dimers and adducts, 0.31 eV (33%) for 9 gas reactions that each exchange two to four F for Cl (half of it from InF₃ alone) and 0.33 eV (35%) for 4 reactions that form gaseous acetylacetonates. In the first two groups its values mostly lie above the enthalpies. On r²SCAN+rVV10's structures the four shares were 4, 8, 50 and 52% in HSE06-D3(BJ); 11, 10, 39 and 46% in rev-vdW-DF2; 43, 42, 41 and 53% in RPBE; 4, 5, 35 and 24% in ωB97M-V.", "Energies are electronic ones, extrapolated to no smearing, with no zero-point, thermal or entropy terms and no spin–orbit coupling. They hold for this slab and coverage, and the slab's size wasn't varied for this case.", "These are differences between minima. No barrier was calculated, nor any decomposition of the ligands, and each gas is the one written molecule, though some would condense or form larger ones."], "values": [{"quantity": "energy to take up the last ligand from its acid", "definition": "[the surface with 1 C₂H₅ on its Zn atom and 1 F fewer] + C₂H₆ → [the surface with 2 C₂H₅ on its Zn atom and 2 F fewer] + HF", "eV": {"r²SCAN+rVV10": 1.92, "HSE06-D3(BJ)": 1.63, "rev-vdW-DF2": 1.44, "RPBE": 1.21, "ωB97M-V": 1.86}, "agreement": "The 4 methods with dispersion agree on the sign, and span 0.48 eV, or 25% of r²SCAN+rVV10's value. RPBE, without dispersion, has the same sign as r²SCAN+rVV10."}, {"quantity": "energy for the atom to leave with its ligands", "definition": "[the surface with 2 C₂H₅ on its Zn atom and 2 F fewer] → [the surface without its Zn atom and 2 F] + Zn(C₂H₅)₂", "eV": {"r²SCAN+rVV10": 2.01, "HSE06-D3(BJ)": 1.74, "rev-vdW-DF2": 1.56, "RPBE": 0.15, "ωB97M-V": 1.81}, "agreement": "The 4 methods with dispersion agree on the sign, and span 0.45 eV, or 22% of r²SCAN+rVV10's value. RPBE, without dispersion, has the same sign as r²SCAN+rVV10."}, {"quantity": "energy for the atom to leave as its plain halide", "definition": "[the starting surface] → [the surface without its Zn atom and 2 F] + ZnF₂", "eV": {"r²SCAN+rVV10": 4.03, "HSE06-D3(BJ)": 3.59, "rev-vdW-DF2": 3.09, "RPBE": 1.83, "ωB97M-V": 3.85}, "agreement": "The 4 methods with dispersion agree on the sign, and span 0.94 eV, or 23% of r²SCAN+rVV10's value. RPBE, without dispersion, has the same sign as r²SCAN+rVV10."}, {"quantity": "energy of the whole removal from this site", "definition": "[the starting surface] + 2 C₂H₆ → [the surface without its Zn atom and 2 F] + Zn(C₂H₅)₂ + 2 HF", "eV": {"r²SCAN+rVV10": 6.06, "HSE06-D3(BJ)": 5.46, "rev-vdW-DF2": 4.99, "RPBE": 3.78, "ωB97M-V": 5.82}, "agreement": "The 4 methods with dispersion agree on the sign, and span 1.07 eV, or 18% of r²SCAN+rVV10's value. RPBE, without dispersion, has the same sign as r²SCAN+rVV10."}, {"quantity": "energy of the vacancy's healing", "definition": "[the surface without its Zn atom and 2 F] → [the surface without its Zn atom and 2 F, with its other metal atoms free to change sites]", "eV": {"HSE06-D3(BJ)": -0.65, "rev-vdW-DF2": -0.64, "RPBE": -0.57, "ωB97M-V": -0.68}}, {"quantity": "energy of the whole removal from the bulk crystal", "definition": "[one Zn atom's share of the bulk crystal] + 2 C₂H₆ → Zn(C₂H₅)₂ + 2 HF", "eV": {"r²SCAN+rVV10": 4.88, "HSE06-D3(BJ)": 4.45, "rev-vdW-DF2": 4.07, "RPBE": 3.23, "ωB97M-V": 4.69}, "agreement": "The 4 methods with dispersion agree on the sign, and span 0.81 eV, or 17% of r²SCAN+rVV10's value. RPBE, without dispersion, has the same sign as r²SCAN+rVV10."}, {"quantity": "energy to take up the last ligand from another reagent", "definition": "[the surface with 1 C₂H₅ on its Zn atom and 1 F fewer] + Zn(C₂H₅)₂ → [the surface with 2 C₂H₅ on its Zn atom and 2 F fewer] + ZnF(C₂H₅)", "eV": {"r²SCAN+rVV10": 0.6, "HSE06-D3(BJ)": 0.41, "rev-vdW-DF2": 0.18, "RPBE": -0.08, "ωB97M-V": 0.6}, "agreement": "The 4 methods with dispersion agree on the sign, and span 0.42 eV, or 70% of r²SCAN+rVV10's value. RPBE, without dispersion, has the opposite sign to r²SCAN+rVV10."}, {"quantity": "energy of the whole removal from this site by that reagent", "definition": "[the starting surface] + Zn(C₂H₅)₂ → [the surface without its Zn atom and 2 F] + 2 ZnF(C₂H₅)", "eV": {"r²SCAN+rVV10": 3.42, "HSE06-D3(BJ)": 3.03, "rev-vdW-DF2": 2.46, "RPBE": 1.22, "ωB97M-V": 3.29}, "agreement": "The 4 methods with dispersion agree on the sign, and span 0.96 eV, or 28% of r²SCAN+rVV10's value. RPBE, without dispersion, has the same sign as r²SCAN+rVV10."}], "notes": ["In the search for the surface with 1 C₂H₅ on its Zn atom and 1 F fewer, the learned potential met a form 0.64 eV below its own lowest, in which a ligand broke up or bonded to another atom than a metal's, and which DFT didn't calculate. That form was passed over, so the state may be metastable.", "In the search for the surface with 2 C₂H₅ on its Zn atom and 2 F fewer, the learned potential met a form 1.17 eV below the given one, in which a ligand broke up or bonded to another atom than a metal's, and which DFT didn't calculate. That form was passed over, so the state may be metastable.", "With 2 C₂H₅, the Zn atom has moved 2.2 Å from its site, and is already partly removed.", "With 2 C₂H₅, a ligand is mainly bonded to a neighbouring Zn atom.", "The energies of leaving and removal are to the vacancy at the atom's own site. Adding the energy of healing gives them once its neighbours have moved."], "states": {"about": "All of these are r²SCAN+rVV10's, unless a key names another method. An atom's number is its place in the cell, and a bonded neighbour is any atom within about 1.3 times the sum of the covalent radii. A slab's gap and edges are those of the whole thin slab at its k-points, surface states and underside included, so they aren't the material's own. Where a molecule has no bound empty level, its LUMO is a state of its box. The dipole is the whole cell's, and is positive where its positive end is on top. Numbers differ from state to state. Positions are those of the reacting atom, its ligands and their bonded neighbours, or of the atoms around a vacancy, with the vacuum along +z.", "each": [{"state": "the starting surface", "formula": "Zn₄₈F₉₆", "bonded_neighbours_Å": {"Zn43": "F87 1.96, F100 2.00, F120 2.00, F97 2.00, F123 2.00"}, "bonds_that_tie_it_to_the_surface_Å": {"Zn43": [1.96, 2.0, 2.0, 2.0, 2.0]}, "bader_charges_e": {"Zn43": 1.52}, "gap_eV": {"r²SCAN+rVV10": 3.79, "HSE06-D3(BJ)": 5.55}, "band_edges_from_the_vacuum_eV": {"r²SCAN+rVV10": {"highest_filled": -8.34, "lowest_empty": -4.55}, "HSE06-D3(BJ)": {"highest_filled": -9.63, "lowest_empty": -4.08}}, "dipole_e_Å": -0.05, "positions_Å": "Zn43 9.98 6.24 13.81; F87 9.83 6.24 11.85; F97 11.22 4.68 13.87; F100 11.22 7.80 13.88; F120 8.77 4.68 14.12; F123 8.77 7.80 14.12"}, {"state": "the surface with 1 C₂H₅ on its Zn atom and 1 F fewer", "formula": "Zn₄₈C₂H₅F₉₅", "other_starts_relaxed_by_dft_lie_higher_by_eV": [0.02, 0.03, 0.08], "bonded_neighbours_Å": {"Zn43": "C144 1.97, F122 2.10, F119 2.16, F87 2.17, F99 2.23, F97 2.31"}, "bonds_that_tie_it_to_the_surface_Å": {"Zn43": [2.1, 2.16, 2.17, 2.23, 2.31]}, "ligands'_bonds_to_metal_atoms_Å": ["C₂H₅: C144–Zn43 1.97"], "rise_from_its_starting_place_Å": 0.36, "bader_charges_e": {"Zn43": 1.21, "C144": -0.27, "sum over the ligands": -0.34}, "gap_eV": {"r²SCAN+rVV10": 1.88, "HSE06-D3(BJ)": 2.91}, "dipole_e_Å": 0.19}, {"state": "the surface with 2 C₂H₅ on its Zn atom and 2 F fewer", "formula": "Zn₄₈C₄H₁₀F₉₄", "other_starts_relaxed_by_dft_lie_higher_by_eV": [0.61, 1.24, 1.33, 1.44, 1.5], "bonded_neighbours_Å": {"Zn43": "C150 1.94, F132 2.03, F119 2.05"}, "bonds_that_tie_it_to_the_surface_Å": {"Zn43": [2.03, 2.05]}, "ligands'_bonds_to_metal_atoms_Å": ["C₂H₅: C143–Zn43 2.53, C143–Zn44 1.95", "C₂H₅: C150–Zn43 1.94"], "rise_from_its_starting_place_Å": 1.87, "bader_charges_e": {"Zn43": 1.07, "C143": -0.34, "C150": -0.27, "sum over the ligands": -0.59}, "gap_eV": {"r²SCAN+rVV10": 2.56, "HSE06-D3(BJ)": 3.52}, "band_edges_from_the_vacuum_eV": {"r²SCAN+rVV10": {"highest_filled": -6.6, "lowest_empty": -4.04}, "HSE06-D3(BJ)": {"highest_filled": -7.12, "lowest_empty": -3.6}}, "dipole_e_Å": 0.47, "positions_Å": "Zn43 8.89 5.65 15.68; Zn44 10.08 9.40 13.91; F119 8.64 4.55 13.97; F132 7.06 6.28 15.08; C143 9.96 7.88 15.12; C144 10.39 8.26 16.54; H145 8.87 7.69 15.07; H146 10.52 7.03 14.70; H147 9.80 9.11 16.90; H148 10.25 7.45 17.25; H149 11.44 8.54 16.56; C150 9.73 4.64 17.11; C151 10.02 3.21 16.66; H152 10.65 5.14 17.41; H153 9.06 4.65 17.97; H154 9.13 2.71 16.26; H155 10.84 3.18 15.93; H156 10.38 2.58 17.49"}, {"state": "C₂H₆", "formula": "C₂H₆", "bonded_neighbours_Å": {"H1": "C2 1.09"}, "bader_charges_e": {"H1": -0.02, "C2": 0.06}}, {"state": "HF", "formula": "HF", "bonded_neighbours_Å": {"H1": "F2 0.92"}, "bader_charges_e": {"H1": 0.72, "F2": -0.72}}, {"state": "the surface without its Zn atom and 2 F", "formula": "Zn₄₇F₉₄", "other_starts_relaxed_by_dft_lie_higher_by_eV": [0.1, 0.11], "bonded_neighbours_Å": {"F86": "Zn15 1.92, Zn17 1.93", "F96": "Zn42 1.90, Zn22 1.92", "F99": "Zn24 1.90, Zn43 1.91", "F119": "Zn42 1.91, Zn36 1.92", "Zn43": "F128 1.88, F99 1.91, F90 1.99, F124 2.08, F102 2.10", "Zn36": "F131 1.91, F119 1.92, F121 1.96, F118 2.06, F120 2.14", "Zn38": "F128 1.93, F132 1.93, F131 1.95, F123 2.15, F122 2.17, F121 2.22", "Zn22": "F127 1.92, F96 1.92, F97 1.97, F94 2.00, F95 2.18"}, "gap_eV": {"r²SCAN+rVV10": 3.79, "HSE06-D3(BJ)": 5.56}, "dipole_e_Å": 0.13, "positions_Å": "Zn22 13.20 4.50 13.74; Zn36 6.74 4.86 13.82; Zn38 6.72 7.88 14.09; Zn43 10.00 9.27 13.84; F86 9.79 6.23 11.87; F96 11.29 4.52 13.95; F99 11.41 7.98 13.91; F119 8.34 4.06 14.52"}, {"state": "Zn(C₂H₅)₂", "formula": "ZnC₄H₁₀", "bonded_neighbours_Å": {"Zn1": "C2 1.93, C9 1.93"}, "bader_charges_e": {"Zn1": 0.78, "C2": -0.31, "C9": -0.31}, "homo_lumo_gap_eV": {"r²SCAN+rVV10": 5.2, "HSE06-D3(BJ)": 5.58}, "positions_Å": "Zn1 8.42 9.21 7.42; C2 6.84 8.10 7.29; C3 7.07 6.62 7.60; H4 6.43 8.21 6.28; H5 6.08 8.51 7.96; H6 7.45 6.47 8.62; H7 7.80 6.17 6.93; H8 6.15 6.03 7.51; C9 10.00 10.31 7.57; C10 10.00 11.26 8.78; H11 10.11 10.88 6.64; H12 10.87 9.65 7.61; H13 9.93 10.71 9.72; H14 9.16 11.95 8.75; H15 10.92 11.86 8.82"}, {"state": "ZnF₂", "formula": "ZnF₂", "bonded_neighbours_Å": {"Zn1": "F3 1.71, F2 1.71"}, "bader_charges_e": {"Zn1": 1.36, "F3": -0.68}}, {"state": "the surface without its Zn atom and 2 F, with its other metal atoms free to change sites", "formula": "Zn₄₇F₉₄", "other_starts_relaxed_by_dft_lie_higher_by_eV": [0.11], "bonded_neighbours_Å": {"Zn38": "F122 1.93, F86 1.97, F96 2.01, F120 2.03, F131 2.03", "F86": "Zn38 1.97, Zn15 2.03, Zn17 2.03", "F96": "Zn42 1.98, Zn38 2.01, Zn22 2.12", "F120": "Zn24 2.03, Zn43 2.03, Zn38 2.03", "Zn43": "F122 1.93, F90 1.97, F101 2.01, F120 2.03, F123 2.03", "Zn42": "F82 1.96, F96 1.98, F115 2.00, F93 2.01, F131 2.02", "Zn24": "F128 1.94, F127 1.94, F120 2.03, F98 2.03, F99 2.14, F97 2.14", "Zn36": "F119 1.88, F130 1.91, F117 2.01, F118 2.07, F131 2.07"}, "gap_eV": {"r²SCAN+rVV10": 3.79, "HSE06-D3(BJ)": 5.55}, "dipole_e_Å": 0.3}, {"state": "ZnF(C₂H₅)", "formula": "ZnC₂H₅F", "bonded_neighbours_Å": {"Zn1": "F2 1.74, C3 1.90"}, "bader_charges_e": {"Zn1": 0.99, "F2": -0.72, "C3": -0.27}}]}, "run_times": ["r²SCAN+rVV10 relaxation in our DFT code, with the learned potential PET-MAD choosing the steps, 17 runs (141 to 156 atoms): 34 to 966 s each on 16 vCPUs (AMD EPYC, AMD EPYC 9755, Intel Xeon).", "r²SCAN+rVV10 single point in our DFT code, with a search for lower electronic states, 17 runs (141 to 156 atoms): 64 to 383 s each on 16 vCPUs (AMD EPYC, AMD EPYC 9755, Intel Xeon).", "search for low forms with the learned potential PET-MAD and D3(BJ), 6 runs (141 to 156 atoms): 2,069 to 4,785 s each on 16 vCPUs (AMD EPYC, Intel Xeon).", "search for low forms with the learned potential PET-MAD and D3(BJ), 2 runs (141 to 144 atoms): 1,988 to 2,667 s each on 32 vCPUs (AMD EPYC, Intel Xeon).", "rev-vdW-DF2 single point in our DFT code, with a search for lower electronic states, 5 runs (141 to 156 atoms): 45 to 257 s each on 16 vCPUs (AMD EPYC, AMD EPYC 9755, Intel Xeon).", "RPBE single point in our DFT code, with a search for lower electronic states, 5 runs (141 to 156 atoms): 33 to 117 s each on 16 vCPUs (AMD EPYC, AMD EPYC 9755, Intel Xeon).", "HSE06-D3(BJ) single point in our DFT code, with a search for lower electronic states, 2 runs (141 to 144 atoms): 16 to 18 s each on one H200.", "ωB97M-V single point in our DFT code, with a search for lower electronic states, 2 runs (141 to 144 atoms): 42 to 44 s each on one H200.", "HSE06-D3(BJ) single point in our DFT code, with a search for lower electronic states (150 atoms): 577 s on 16 vCPUs (AMD EPYC).", "ωB97M-V single point in our DFT code, with a search for lower electronic states (150 atoms): 2,278 s on 16 vCPUs (Intel Xeon).", "HSE06-D3(BJ) single point in our DFT code, with a search for lower electronic states, 2 runs (141 to 156 atoms): 18 to 20 s each on one H100.", "ωB97M-V single point in our DFT code, with a search for lower electronic states, 2 runs (141 to 156 atoms): 42 to 50 s each on one H100.", "search for a molecule's low forms with the learned potential OrbMol-v2, 5 runs (2 to 15 atoms): 10 to 43 s each on 8 vCPUs (AMD EPYC, Intel Xeon).", "r²SCAN+rVV10 relaxation of a molecule in our DFT code, with the learned potential OrbMol-v2 choosing the steps, 5 runs (2 to 15 atoms): 12 to 21 s each on 16 vCPUs (AMD EPYC).", "r²SCAN+rVV10 single point of a molecule in our DFT code, with a search for lower electronic states, 5 runs (2 to 15 atoms): 30 to 51 s each on 8 vCPUs (AMD EPYC).", "rev-vdW-DF2 single point of a molecule in our DFT code, with a search for lower electronic states, 5 runs (2 to 15 atoms): 16 to 36 s each on 8 vCPUs (AMD EPYC).", "RPBE single point of a molecule in our DFT code, with a search for lower electronic states, 5 runs (2 to 15 atoms): 9 to 18 s each on 8 vCPUs (AMD EPYC).", "HSE06-D3(BJ) single point of a molecule in our DFT code, with a search for lower electronic states, 3 runs (2 to 8 atoms): 19 to 24 s each on 8 vCPUs (AMD EPYC).", "ωB97M-V single point of a molecule in our DFT code, with a search for lower electronic states, 3 runs (2 to 8 atoms): 60 to 66 s each on 8 vCPUs (AMD EPYC).", "HSE06-D3(BJ) single point of a molecule in our DFT code, with a search for lower electronic states, 2 runs (9 to 15 atoms): 10 to 13 s each on one H200.", "ωB97M-V single point of a molecule in our DFT code, with a search for lower electronic states, 2 runs (9 to 15 atoms): 15 to 20 s each on one H200.", "r²SCAN+rVV10 single point of the bulk crystal in our DFT code, with a search for lower electronic states (6 atoms): 3 s on 16 vCPUs (AMD EPYC).", "rev-vdW-DF2 single point of the bulk crystal in our DFT code, with a search for lower electronic states (6 atoms): 4 s on 16 vCPUs (AMD EPYC).", "RPBE single point of the bulk crystal in our DFT code, with a search for lower electronic states (6 atoms): 3 s on 16 vCPUs (AMD EPYC).", "HSE06-D3(BJ) single point of the bulk crystal in our DFT code, with a search for lower electronic states (6 atoms): 47 s on 16 vCPUs (AMD EPYC).", "ωB97M-V single point of the bulk crystal in our DFT code, with a search for lower electronic states (6 atoms): 15 s on one H200."]}